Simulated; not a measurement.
{"material": "amorphous Al₀.₇Ti₀.₃O₁.₂N₀.₃ on GaN", "family": "amorphous insulators on GaN and silicon carbide", "design": {"channel": "GaN", "host": "Al", "guest": "Ti", "share": 0.3, "nitrogen": 0.2}, "what": "one cell of amorphous Al₀.₇Ti₀.₃O₁.₂N₀.₃", "formula": "Al35Ti15N15O60", "method": "Quenched from the melt with the learned potential PET-MAD, which also gave the vibrations, and relaxed with its cell in r²SCAN (our DFT code). The gap with vibrations is from one snapshot, so its difference from the gap at rest is noisy. A gap is at Γ. It passes over one filled level for every 20 anions, and up to as many empty ones that are spread over fewer than ten atoms. The optical permittivity is from r²SCAN in VASP.", "check_against_measurements": {"summary": "Barriers for holes were compared with 18 photoemission values from three groups, mostly of simple oxides on GaN. A change of insulator within one group's values was 0.63 eV off, against 1.03 eV for predicting no change, but among the metal oxides alone it was hardly better than predicting no change. Barriers for electrons failed the same check (1.6 eV off, no better than no change), and oxynitrides, the interface's own dipole and the other properties are unchecked.", "properties": {"barrier for holes": {"bar": "missed, with an error in a change of 0.63 eV, where 0.5 was allowed and predicting no change gives 1.03", "least_change_taken_as_resolved": "0.65 eV"}}, "failed": {"barrier for electrons": "an error in a change of 1.63 eV, against a bar of 0.50 and 1.60 for predicting no change"}}, "known_limit": "Against 12 measured cases on GaN and SiC, ten of this method's conduction edges were within about 0.8 eV, as often high as low. MgO's was about 3 eV too low, and that of an oxide of Al and Ti 1.5 eV too high. So a change in the barrier for electrons between insulators was no better than predicting none.", "caveats": ["By our own rule, a cell is partly crystallised if its cations' strongest Bragg peak is over half a perfect crystal's. Glassy ones have 0.15 to 0.4 of it, and some lie between.", "The hybrid's gaps of these glasses can miss those of real films by about 2 eV either way. Silica's is 9.9 eV against a measured 8.9 (Afanas'ev and Stesmans, 2000), and MgO's barriers on GaN are 2.3 eV for holes and 0.1 for electrons, against a measured 1.2 and 2.8 (Supardan and colleagues, 2019)."], "quench_ps": 13.8, "partly_crystallised": false, "density_g_cm3": 2.979, "optical_permittivity_zz": 3.639, "gap_ev": {"r2scan": 3.125, "hse06": 4.257, "dielectric_dependent_pbe0": 5.26, "dielectric_dependent_pbe0_with_vibrations": 4.863}, "cations": {"Al": {"anions_around": 4.114, "median_bond_angstrom": 1.786}, "Ti": {"anions_around": 5.133, "median_bond_angstrom": 1.962}}, "largest_force_left_ev_angstrom": 0.036, "structure_from_learned_potential": {"lattice_angstrom": [[11.686, 0.0, 0.0], [0.0, 11.686, 0.0], [0.0, 0.0, 11.686]], "sites_fractional": [["Al", 0.6116, 0.4482, 0.5953], ["N", 0.748, 0.2446, 0.3489], ["O", 0.0243, 0.0619, 0.5947], ["O", 0.211, 0.813, 0.6187], ["Al", 0.9229, 0.4634, 0.2202], ["Al", 0.8786, 0.7229, 0.7912], ["O", 0.4262, 0.6317, 0.7125], ["Ti", 0.7296, 0.0944, 0.401], ["Al", 0.0341, 0.3906, 0.4677], ["Al", 0.4893, 0.3791, 0.981], ["Ti", 0.3165, 0.099, 0.0467], ["O", 0.1345, 0.0245, 0.7931], ["O", 0.681, 0.0825, 0.5458], ["O", 0.0674, 0.4842, 0.1976], ["O", 0.6652, 0.2529, 0.728], ["Al", 0.1153, 0.5696, 0.8495], ["Al", 0.4275, 0.8848, 0.1204], ["O", 0.9202, 0.4171, 0.373], ["Al", 0.398, 0.0883, 0.5623], ["Al", 0.7141, 0.6889, 0.5578], ["N", 0.2069, 0.1827, 0.9728], ["Ti", 0.6683, 0.054, 0.9968], ["O", 0.7862, 0.9509, 0.0262], ["O", 0.2175, 0.7907, 0.8603], ["O", 0.4148, 0.9595, 0.4839], ["O", 0.6011, 0.3662, 0.4689], ["O", 0.7491, 0.9613, 0.2882], ["Ti", 0.7537, 0.395, 0.4058], ["O", 0.2795, 0.5695, 0.2189], ["O", 0.7742, 0.1955, 0.9366], ["Ti", 0.2833, 0.7307, 0.7292], ["O", 0.2488, 0.4021, 0.0646], ["O", 0.2455, 0.3487, 0.2969], ["Al", 0.1117, 0.564, 0.5924], ["O", 0.9971, 0.2225, 0.8114], ["O", 0.9212, 0.798, 0.0831], ["O", 0.6017, 0.4766, 0.7453], ["O", 0.9685, 0.8537, 0.7637], ["O", 0.5961, 0.5918, 0.5316], ["Al", 0.6859, 0.3739, 0.8151], ["Ti", 0.2571, 0.3371, 0.9236], ["O", 0.7821, 0.7407, 0.8983], ["N", 0.2741, 0.9417, 0.1266], ["Ti", 0.6534, 0.1051, 0.7044], ["Al", 0.6285, 0.233, 0.2493], ["Al", 0.9027, 0.9593, 0.2883], ["Ti", 0.1633, 0.913, 0.2581], ["Al", 0.9552, 0.9463, 0.0443], ["Al", 0.1003, 0.8844, 0.8357], ["Ti", 0.22, 0.7916, 0.0362], ["O", 0.8133, 0.6542, 0.667], ["O", 0.0841, 0.2498, 0.4457], ["O", 0.4813, 0.0898, 0.6855], ["O", 0.9927, 0.0022, 0.1779], ["O", 0.4632, 0.4698, 0.1002], ["O", 0.0179, 0.6632, 0.5323], ["Al", 0.0265, 0.1099, 0.4498], ["O", 0.4342, 0.7369, 0.4853], ["N", 0.9863, 0.83, 0.3277], ["Al", 0.9197, 0.9637, 0.6604], ["Al", 0.7502, 0.3011, 0.0433], ["O", 0.4177, 0.2507, 0.039], ["N", 0.1972, 0.5962, 0.7167], ["O", 0.4928, 0.8746, 0.2636], ["O", 0.9738, 0.6035, 0.8026], ["Al", 0.6386, 0.8885, 0.2115], ["Al", 0.4118, 0.847, 0.3826], ["O", 0.1277, 0.4144, 0.8586], ["Al", 0.4658, 0.9884, 0.8075], ["Al", 0.8757, 0.1408, 0.8476], ["N", 0.3197, 0.1541, 0.2251], ["N", 0.3732, 0.2053, 0.4566], ["O", 0.2531, 0.0457, 0.5847], ["O", 0.6395, 0.3745, 0.959], ["Ti", 0.2319, 0.1989, 0.3562], ["O", 0.4537, 0.4065, 0.6079], ["Ti", 0.3682, 0.3213, 0.1794], ["O", 0.5647, 0.96, 0.0895], ["Al", 0.1743, 0.5249, 0.1095], ["Al", 0.4493, 0.3526, 0.4618], ["N", 0.4907, 0.3044, 0.2763], ["Ti", 0.4998, 0.7613, 0.6422], ["Ti", 0.9284, 0.7624, 0.4601], ["O", 0.8292, 0.4131, 0.7994], ["O", 0.8793, 0.8753, 0.5502], ["Al", 0.4424, 0.4807, 0.7384], ["O", 0.7132, 0.5022, 0.3042], ["Al", 0.2501, 0.491, 0.347], ["Al", 0.9867, 0.7334, 0.2], ["O", 0.3881, 0.0193, 0.9342], ["Al", 0.0887, 0.1269, 0.8976], ["N", 0.4217, 0.8584, 0.73], ["Al", 0.0734, 0.334, 0.7393], ["O", 0.779, 0.7002, 0.4201], ["O", 0.5026, 0.6421, 0.2868], ["O", 0.157, 0.6166, 0.9906], ["O", 0.9624, 0.0615, 0.9432], ["Al", 0.7774, 0.7886, 0.0363], ["O", 0.3862, 0.4894, 0.4161], ["O", 0.5804, 0.0969, 0.3165], ["Al", 0.4833, 0.6047, 0.4293], ["O", 0.8968, 0.0673, 0.3967], ["O", 0.8256, 0.0597, 0.731], ["O", 0.135, 0.7609, 0.1695], ["N", 0.6943, 0.7507, 0.1653], ["Ti", 0.4258, 0.6141, 0.1572], ["O", 0.0895, 0.8935, 0.9837], ["O", 0.6444, 0.8043, 0.6197], ["N", 0.2543, 0.8566, 0.3689], ["Al", 0.445, 0.1541, 0.3231], ["O", 0.8432, 0.3799, 0.1242], ["O", 0.1507, 0.4934, 0.458], ["Al", 0.2606, 0.9093, 0.5189], ["O", 0.8936, 0.6163, 0.228], ["O", 0.1395, 0.0591, 0.3611], ["O", 0.7713, 0.4489, 0.5697], ["N", 0.3911, 0.4026, 0.862], ["Al", 0.1506, 0.1071, 0.6694], ["O", 0.1865, 0.2454, 0.7022], ["Ti", 0.8772, 0.4999, 0.6859], ["Al", 0.7489, 0.648, 0.2709], ["N", 0.3801, 0.7421, 0.0691], ["O", 0.6618, 0.1959, 0.1104], ["N", 0.0149, 0.4295, 0.625], ["N", 0.6157, 0.0303, 0.8521]]}, "structure_after_r2scan": {"lattice_angstrom": [[11.823, -0.141, -0.23], [-0.141, 11.501, 0.042], [-0.23, 0.042, 11.617]], "sites_fractional": [["Al", 0.6127, 0.4508, 0.5971], ["N", 0.7426, 0.2444, 0.3464], ["O", 0.0261, 0.0591, 0.6019], ["O", 0.1961, 0.8149, 0.5972], ["Al", 0.9241, 0.4641, 0.223], ["Al", 0.8779, 0.7218, 0.7946], ["O", 0.4199, 0.6322, 0.7073], ["Ti", 0.7296, 0.0913, 0.3952], ["Al", 0.0333, 0.3896, 0.4667], ["Al", 0.4948, 0.3769, 0.9861], ["Ti", 0.3246, 0.0977, 0.0367], ["O", 0.1367, 0.0232, 0.7996], ["O", 0.6874, 0.0832, 0.5424], ["O", 0.0667, 0.4958, 0.1987], ["O", 0.6731, 0.2563, 0.7275], ["Al", 0.1192, 0.5731, 0.8454], ["Al", 0.4298, 0.8798, 0.1189], ["O", 0.9177, 0.415, 0.3733], ["Al", 0.3951, 0.0909, 0.5637], ["Al", 0.7104, 0.6988, 0.5609], ["N", 0.2111, 0.1838, 0.9737], ["Ti", 0.6704, 0.0512, 0.9968], ["O", 0.789, 0.9503, 0.027], ["O", 0.2141, 0.7918, 0.8517], ["O", 0.4334, 0.0048, 0.4465], ["O", 0.6006, 0.3691, 0.4692], ["O", 0.7529, 0.9585, 0.2819], ["Ti", 0.75, 0.3947, 0.406], ["O", 0.2839, 0.5685, 0.2204], ["O", 0.7791, 0.1915, 0.9443], ["Ti", 0.2763, 0.7407, 0.7136], ["O", 0.2527, 0.4015, 0.0675], ["O", 0.2434, 0.3467, 0.3002], ["Al", 0.1097, 0.5643, 0.589], ["O", 0.9966, 0.2242, 0.815], ["O", 0.9191, 0.7954, 0.0916], ["O", 0.6042, 0.4825, 0.748], ["O", 0.9636, 0.8552, 0.7647], ["O", 0.5934, 0.5976, 0.537], ["Al", 0.6901, 0.38, 0.8169], ["Ti", 0.261, 0.3404, 0.9228], ["O", 0.7848, 0.7367, 0.8999], ["N", 0.2819, 0.9413, 0.1146], ["Ti", 0.6585, 0.1067, 0.6999], ["Al", 0.6169, 0.2311, 0.2477], ["Al", 0.9064, 0.9564, 0.2887], ["Ti", 0.1734, 0.9177, 0.2373], ["Al", 0.9591, 0.9412, 0.0466], ["Al", 0.0959, 0.8821, 0.8376], ["Ti", 0.2198, 0.7801, 0.0294], ["O", 0.811, 0.6568, 0.6684], ["O", 0.084, 0.2487, 0.4447], ["O", 0.4887, 0.0939, 0.6811], ["O", 0.0075, 0.9954, 0.1838], ["O", 0.4743, 0.475, 0.0987], ["O", 0.0006, 0.6506, 0.5373], ["Al", 0.0233, 0.1093, 0.4574], ["O", 0.4404, 0.7521, 0.4843], ["N", 0.9825, 0.8238, 0.3358], ["Al", 0.914, 0.9648, 0.6617], ["Al", 0.7504, 0.2985, 0.0469], ["O", 0.4208, 0.2474, 0.0465], ["N", 0.1977, 0.599, 0.7136], ["O", 0.4946, 0.8692, 0.2626], ["O", 0.9788, 0.6088, 0.803], ["Al", 0.638, 0.8825, 0.2092], ["Al", 0.4135, 0.8656, 0.3847], ["O", 0.1326, 0.4167, 0.857], ["Al", 0.4701, 0.9924, 0.8015], ["Al", 0.8766, 0.141, 0.8539], ["N", 0.3113, 0.1454, 0.2384], ["N", 0.3649, 0.2147, 0.4641], ["O", 0.2591, 0.0352, 0.5905], ["O", 0.6424, 0.3724, 0.9588], ["Ti", 0.2317, 0.1992, 0.3674], ["O", 0.4591, 0.404, 0.6094], ["Ti", 0.3605, 0.3033, 0.1878], ["O", 0.564, 0.9551, 0.084], ["Al", 0.1767, 0.5214, 0.1121], ["Al", 0.45, 0.3562, 0.4596], ["N", 0.4827, 0.2972, 0.2865], ["Ti", 0.5006, 0.7622, 0.647], ["Ti", 0.918, 0.7576, 0.4624], ["O", 0.8321, 0.4207, 0.7996], ["O", 0.8726, 0.8764, 0.5483], ["Al", 0.4459, 0.481, 0.7379], ["O", 0.709, 0.4955, 0.2981], ["Al", 0.25, 0.4922, 0.3493], ["Al", 0.9896, 0.7278, 0.2075], ["O", 0.3894, 0.0308, 0.9185], ["Al", 0.0896, 0.1277, 0.8982], ["N", 0.4183, 0.8616, 0.7231], ["Al", 0.0753, 0.3312, 0.7387], ["O", 0.7667, 0.701, 0.4195], ["O", 0.5116, 0.6372, 0.2893], ["O", 0.1604, 0.6159, 0.9909], ["O", 0.9671, 0.06, 0.9477], ["Al", 0.7763, 0.7848, 0.038], ["O", 0.3845, 0.496, 0.4215], ["O", 0.5807, 0.0922, 0.3095], ["Al", 0.482, 0.6149, 0.4319], ["O", 0.8978, 0.0705, 0.3915], ["O", 0.8259, 0.0607, 0.7335], ["O", 0.1357, 0.7628, 0.1699], ["N", 0.6891, 0.7454, 0.1594], ["Ti", 0.43, 0.6101, 0.1591], ["O", 0.0861, 0.8829, 0.9849], ["O", 0.6437, 0.812, 0.6267], ["N", 0.2612, 0.8646, 0.3567], ["Al", 0.4424, 0.1308, 0.3437], ["O", 0.8481, 0.3789, 0.1238], ["O", 0.1487, 0.4968, 0.4551], ["Al", 0.207, 0.9228, 0.4897], ["O", 0.8886, 0.6147, 0.2354], ["O", 0.1391, 0.0398, 0.3956], ["O", 0.7703, 0.4516, 0.5707], ["N", 0.3951, 0.4009, 0.8638], ["Al", 0.1598, 0.1002, 0.6736], ["O", 0.1872, 0.2427, 0.7082], ["Ti", 0.881, 0.5027, 0.6817], ["Al", 0.7427, 0.6444, 0.2687], ["N", 0.3756, 0.7376, 0.0659], ["O", 0.6561, 0.1965, 0.1101], ["N", 0.0158, 0.4254, 0.6236], ["N", 0.6205, 0.0281, 0.8487]]}, "run_times": ["r²SCAN and HSE06 on the channel's crystal in our DFT code (4 atoms): 11 s on 16 vCPUs (Intel Xeon).", "melt, quench and vibrations of the glass with PET-MAD, 6 runs (125 atoms): 2,879 to 2,995 s each on 4 vCPUs (AMD EPYC).", "r²SCAN relaxation of the glass in our DFT code, 6 runs (125 atoms): 216 to 622 s each on 16 vCPUs (Intel Xeon).", "levels of the glass in our DFT code, once with HSE06 and twice with dielectric-dependent PBE0, 6 runs (125 atoms): 297 to 568 s each on 16 vCPUs (Intel Xeon).", "melt and quench of the insulator on the channel with PET-MAD, 10 runs (301 atoms): 1,548 to 1,839 s each on 16 vCPUs (AMD EPYC).", "r²SCAN relaxation of the stack in our DFT code, 10 runs (391 atoms): 313 to 808 s each on 16 vCPUs (Intel Xeon)."]}